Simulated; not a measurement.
{"series": "Ions by the loss of N2 from MCl(N2), in the gas", "what_changes": "the central atom, M", "about": "These values are gathered from the members' own records, and the series may have further members that aren't given here. A pair of members is compared in the methods that have both. The methods disagree on it if two put it in opposite orders, each by more than any stated margin, and it's otherwise too close to tell if one is within that margin. Signs are counted likewise. A percentage is null where the mean size is within the margin. Agreement between methods doesn't show that they're right.", "quantities": [{"quantity": "the threshold at 0 K of dissociative ionisation, in eV", "methods_and_checks": ["A threshold is the least energy that an electron has to bring for the parts at rest, with no barrier or resonance calculated, and a negative one means that the step gives out energy. Single points in PySCF, in a triple-zeta basis with diffuse functions (quadruple zeta for CCSD(T)), on ωB97X-D3(BJ) structures, with a shared spin–orbit shift and, unless the value is vertical, zero-point energy. A member may never have been made. Each ion has the lowest form that any start reached. Other isomers weren't searched for, and may lie lower. The check that follows covers only the members that are marked as within it. On 16 measured thresholds of dissociative ionisation (of halomethanes, three hydrides and three carbonyls), ωB97M-V is off by a mean of 0.25 eV (2.1%), which passes the limit of 3% that was set beforehand, as do its trends."], "members": [{"member": "e⁻ + CuCl(N2) → CuCl⁺ + N2 + 2 e⁻", "note": "ωB97M-V is 0.35 eV from CCSD(T) for this value, so the main value is unsure.", "ωB97M-V": 10.99, "PBE0-D3(BJ)": 11.05, "r²SCAN-D4": 11.28, "B2GP-PLYP-D3(BJ)": 11.29, "CCSD(T)": 11.34}, {"member": "e⁻ + AgCl(N2) → AgCl⁺ + N2 + 2 e⁻", "ωB97M-V": 10.3, "PBE0-D3(BJ)": 10.43, "r²SCAN-D4": 10.65, "B2GP-PLYP-D3(BJ)": 10.43, "CCSD(T)": 10.47}, {"member": "e⁻ + AuCl(N2) → AuCl⁺ + N2 + 2 e⁻", "ωB97M-V": 11.38, "PBE0-D3(BJ)": 11.56, "r²SCAN-D4": 11.76, "B2GP-PLYP-D3(BJ)": 11.67, "CCSD(T)": 11.57}], "agreement": {"margin": 0.05, "all methods": {"on_each_member's_sign": {"agree": 3, "disagree": 0}, "on_each_pair's_order": {"agree": 3, "disagree": 0}}, "PBE0-D3(BJ) against ωB97M-V": {"on_each_member's_sign": {"agree": 3, "disagree": 0}, "on_each_pair's_order": {"agree": 3, "disagree": 0}, "mean_difference": 0.123, "mean_absolute_difference_as_percent_of_the_mean_size": 1.1, "mean_absolute_difference_in_changes_between_members_as_percent_of_their_mean_size": 11.1}, "r²SCAN-D4 against ωB97M-V": {"on_each_member's_sign": {"agree": 3, "disagree": 0}, "on_each_pair's_order": {"agree": 3, "disagree": 0}, "mean_difference": 0.34, "mean_absolute_difference_as_percent_of_the_mean_size": 3.1, "mean_absolute_difference_in_changes_between_members_as_percent_of_their_mean_size": 8.3}, "B2GP-PLYP-D3(BJ) against ωB97M-V": {"on_each_member's_sign": {"agree": 3, "disagree": 0}, "on_each_pair's_order": {"agree": 3, "disagree": 0}, "mean_difference": 0.24, "mean_absolute_difference_as_percent_of_the_mean_size": 2.2, "mean_absolute_difference_in_changes_between_members_as_percent_of_their_mean_size": 15.7}, "CCSD(T) against ωB97M-V": {"on_each_member's_sign": {"agree": 3, "disagree": 0}, "on_each_pair's_order": {"agree": 3, "disagree": 0}, "mean_difference": 0.237, "mean_absolute_difference_as_percent_of_the_mean_size": 2.2, "mean_absolute_difference_in_changes_between_members_as_percent_of_their_mean_size": 16.7}}}, {"quantity": "the threshold at 0 K of dissociative attachment, with the electron on what remains, in eV", "methods_and_checks": ["A threshold is the least energy that an electron has to bring for the parts at rest, with no barrier or resonance calculated, and a negative one means that the step gives out energy. Single points in PySCF, in a triple-zeta basis with diffuse functions (quadruple zeta for CCSD(T)), on ωB97X-D3(BJ) structures, with a shared spin–orbit shift and, unless the value is vertical, zero-point energy. A member may never have been made. Each ion has the lowest form that any start reached. Other isomers weren't searched for, and may lie lower. Thresholds of attachment aren't checked against measurements."], "members": [{"member": "e⁻ + CuCl(N2) → CuCl⁻ + N2", "ωB97M-V": -0.33, "PBE0-D3(BJ)": -0.29, "r²SCAN-D4": -0.11, "B2GP-PLYP-D3(BJ)": -0.16, "CCSD(T)": -0.12}, {"member": "e⁻ + AgCl(N2) → AgCl⁻ + N2", "ωB97M-V": -0.97, "PBE0-D3(BJ)": -1.01, "r²SCAN-D4": -0.98, "B2GP-PLYP-D3(BJ)": -0.96, "CCSD(T)": -1.0}, {"member": "e⁻ + AuCl(N2) → AuCl⁻ + N2", "ωB97M-V": -0.92, "PBE0-D3(BJ)": -0.82, "r²SCAN-D4": -0.79, "B2GP-PLYP-D3(BJ)": -0.84, "CCSD(T)": -0.96}], "agreement": {"margin": 0.05, "all methods": {"on_each_member's_sign": {"agree": 3, "disagree": 0}, "on_each_pair's_order": {"agree": 2, "disagree": 0, "too_close_to_tell": 1}}, "PBE0-D3(BJ) against ωB97M-V": {"on_each_member's_sign": {"agree": 3, "disagree": 0}, "on_each_pair's_order": {"agree": 2, "disagree": 0, "too_close_to_tell": 1}, "mean_difference": 0.0333, "mean_absolute_difference_as_percent_of_the_mean_size": 8.1, "mean_absolute_difference_in_changes_between_members_as_percent_of_their_mean_size": 21.9}, "r²SCAN-D4 against ωB97M-V": {"on_each_member's_sign": {"agree": 3, "disagree": 0}, "on_each_pair's_order": {"agree": 2, "disagree": 0, "too_close_to_tell": 1}, "mean_difference": 0.113, "mean_absolute_difference_as_percent_of_the_mean_size": 16.2, "mean_absolute_difference_in_changes_between_members_as_percent_of_their_mean_size": 35.9}, "B2GP-PLYP-D3(BJ) against ωB97M-V": {"on_each_member's_sign": {"agree": 3, "disagree": 0}, "on_each_pair's_order": {"agree": 2, "disagree": 0, "too_close_to_tell": 1}, "mean_difference": 0.0867, "mean_absolute_difference_as_percent_of_the_mean_size": 11.7, "mean_absolute_difference_in_changes_between_members_as_percent_of_their_mean_size": 25.0}, "CCSD(T) against ωB97M-V": {"on_each_member's_sign": {"agree": 3, "disagree": 0}, "on_each_pair's_order": {"agree": 2, "disagree": 0, "too_close_to_tell": 1}, "mean_difference": 0.0467, "mean_absolute_difference_as_percent_of_the_mean_size": 12.6, "mean_absolute_difference_in_changes_between_members_as_percent_of_their_mean_size": 39.1}}}]}